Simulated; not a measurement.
{"formula": "Mn3Fe4", "space_group": "I4/mmm", "property": "magnetocrystalline anisotropy and orbital moments", "method": {"name": "r²SCAN with spin–orbit coupling, in the projected form, by second variation, summed by tetrahedra", "program": "dft", "known_error": "On 20 ferromagnetic metals in our tests, given their measured structures and orders, it had the measured easy direction for 16 and the anisotropy constant within a factor of two for 10, but another order can reverse its sign. r²SCAN has no unique form for spins that can tilt. On 60 random magnets with small cells, in the DFT code but with smearing, older PAW data and coarser k-meshes, the spin–orbit part in its multicollinear form, which we trust less, differed from the projected form's by a median of 21%, and had the other sign for 6. In the projected form, second variation came within 10% of self-consistent runs for 56 of the 58 of those that had both."}, "notes": ["These values belong to the calculated collinear order, which may well not be the real one, and another order would have others.", "The anisotropy is for 0 K, and includes the dipolar energy. We haven't tested the orbital moments against measurements.", "The remaining notes are on the crystal's structure and ground state.", "r²SCAN puts the magnetic metals Cr, Fe and Co too low in energy beside many of their compounds, so one that has been made can seem unstable, most of all where that element is among its competing phases.", "r²SCAN can give a metal moments that are too large, or that the real one lacks, and can choose the wrong order.", "r²SCAN's large moments on Mn made several metals' volumes over 5% too large in our tests."], "caution": "The crystal's structure or ground state is in some doubt; see the notes after the results.", "values": {"anisotropy_constant_MJ_per_m3": -1.56, "anisotropy_energy_meV_per_magnetic_atom": -0.12, "easy_plane_at_right_angles_to": "c", "direction_is_clear_of_the_k_point_error": true, "field_that_turns_it_out_of_the_plane_T": 7.8, "spin_magnetisation_T": 0.5, "orbital_moments_μB": {"spins along c": {"Mn1": 0.004, "Mn2": 0.005, "Fe1": 0.051, "Fe2": 0.053}, "spins along a": {"Mn1": 0.006, "Mn2": 0.006, "Fe1": 0.047, "Fe2": 0.048}}}, "structure": {"cell": {"a": 2.986, "c": 19.833}, "sites": [["Mn", "2a", 0, 0, 0], ["Mn", "4e", 0, 0, 0.2858], ["Fe", "4e", 0, 0, 0.1381], ["Fe", "4e", 0, 0, 0.4243]], "relaxed_in": "r²SCAN", "starting_structure": "a calculated one from the Alexandria database"}, "ground_state": {"method": "r²SCAN", "program": "dft", "energy_above_hull_meV_per_atom": 62, "magnetic_order": "ferrimagnetic", "kind_of_order_is_decided_in_this_method": false}, "notes_on_the_results": {"notes": ["In the calculated order, spins are parallel out to 2.45 Å, and opposed in all of the Mn2–Mn2 pairs at 2.54 Å and in half of the Fe2–Mn1 pairs at 2.59 Å. An element's sites are numbered as they come in the structure. The real crystal's pattern can be another.", "Spin–orbit coupling is added to the collinear state by second variation. In r²SCAN the spin moments within atomic spheres are Mn1 3.51; Mn2 3.41 and −3.30; Fe1 2.82 and −2.67; Fe2 ±2.77 μB. The magnetic atoms are taken to be those of Mn1, Mn2, Fe1 and Fe2.", "The spins lie in the plane at right angles to c. Along c they cost 0.123 meV per magnetic atom more, so K = −1.56 MJ/m³, to within about 0.03 from the k-points and how they are summed.", "In meV per magnetic atom, the energy along a less that along c is made of +0.035 from spin–orbit coupling in second variation with smearing, −0.004 from removing the smearing and −0.154 from the dipolar fields between the atoms (without a sample's shape). Half the change in each element's spin–orbit energy is Mn −0.029, Fe +0.062. That splits what two elements cause together equally between them, and would add up to the first part if second order were exact.", "Orbital moments are means over a site's atoms, projected on orthogonalised (Löwdin) atomic orbitals, in second variation, and positive where parallel to the atom's spin.", "As a magnet it has no easy axis, and so no magnetic hardness.", "The dipolar part is summed over the spin density of the run without spin–orbit coupling. It leaves out each atom's field on itself, taking an atom to be all the points that lie nearest to it. With touching spheres as the atoms, it would be −0.152 meV per magnetic atom, in place of −0.154.", "In its projected form, r²SCAN sees the spin density only along the direction that is being tested, so a tilt of the spins away from that direction has no exchange field.", "The finest k-mesh has 5,400 points. The directions' energies are summed on it by tetrahedra, which have no smearing but converge more slowly with the k-mesh. The density, the spin and orbital moments and the elements' shares have a Gaussian smearing of 0.1 eV. The PAW data and the cutoff, of 561 eV, are the defaults of the DFT code.", "The remaining notes are on the crystal's structure and ground state.", "The magnetic order is undecided, since most of the net moment is that of Mn spins, alone or in chains or layers, on which the other spins' couplings largely cancel, and no order was obtained that differs only in that these alternate.", "In its magnetic order, a distortion shifts atoms by up to 0.02 Å, which is averaged out in the structure that is given."]}, "run_times": {"this_property": ["r²SCAN single point (7 atoms, 675 k-points, spin-polarised): 21 s on 4 vCPUs (Intel Xeon).", "NumPy and SciPy, dipolar sum over the spin density: 2 s on 4 vCPUs (Intel Xeon).", "r²SCAN single point with force-theorem magnetic anisotropy, continued from the converged state (7 atoms, 675 k-points, 5,400-point k-mesh for the non-self-consistent bands, spin-polarised): 4.8 min on 4 vCPUs (Intel Xeon).", "Together these used 21 vCPU-minutes."]}}